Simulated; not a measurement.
{"reaction": "[Ge(OH)₅]⁻ + Cl⁻ + H⁺ ⇌ [GeCl(OH)₄]⁻ + H₂O", "what": "Exchange of hydroxide, oxide or water for Cl⁻, and a proton, to give Ge(IV) with 1 × chloride, at a net charge of −1", "ligand": {"name": "chloride", "as_a_neutral_molecule": "HCl", "SMILES_without_its_movable_protons,_and_with_its_donors_numbered": "[Cl-:1]"}, "about": "An equilibrium in water at 25 °C and infinite dilution, of the sort that decides what wet etches, cleans and polishes dissolve and keep in solution. A complex here has one central atom, and is given in its lowest form found, with whatever number of bound waters that has. Ions and ligands are crossed to fill series, so many of these species would really precipitate, polymerise or react further, or form too slowly to be seen, and none of that is considered.", "series": ["Exchange of hydroxide, oxide or water for Cl⁻, and a proton, to give M(IV) with 1 × chloride, at a net charge of −1", "Exchange of hydroxide, oxide or water for L, with a charge of −1, and a proton, to give Ge(IV) with 1 × L, at a net charge of −1", "Exchange of hydroxide, oxide or water for Cl⁻, and a proton, to give Ge(IV) with n × chloride, at a net charge of −1", "Exchange of hydroxide, oxide or water for Cl⁻, and a proton, to give Ge(IV) with 1 × chloride, at a net charge of q"], "method": {"solvent": "There are two models of the water, both inside a continuum. The fuller one gives each solute 12 explicit outer waters, beyond any that are bound to its centre. The other has no outer waters. The continuum has no hydrogen bonds, and hydrates small or highly charged ions too weakly, so without outer waters a reaction that neutralises charge is often too favourable by many powers of ten.", "structures": "The learned potential OrbMol-v2, with a cheap continuum and corrections from DFT, searched the number of bound waters, the donors, the protons' places, the shape and the conformation. The lowest forms were then relaxed in B3LYP-D4 by PySCF, in C-PCM water with SMD's radii, with def2-SVP on H to F, def2-TZVP on heavier atoms (less the main groups' f functions), and diffuse functions on N, chalcogens and halogens. They were ranked by their free energy in ωB97M-V, the main method, less 8 kJ/mol for each bound water, which is our estimate of its gain from outer waters. The lowest was given outer waters, as were any close second and any likely form with one or two more bound waters, which may last only among outer ones. The lowest of those was then taken, by that method and the potential's vibrations, or by DFT's own where those were in doubt. It's used in every method. The model with no outer waters uses the form from which that cluster was begun, which needn't be its own lowest. Except under its clusters, a species is described below as it is with no outer waters.", "outer_waters": "The learned potential searched about 250 arrangements of the outer waters on that form, and B3LYP-D4 relaxed the whole of the likeliest cluster in which the solute keeps its protons and ligands. Its vibrations are from one-sided differences of DFT's forces, less the potential's estimate of their anharmonic error. A solute X has the chemical potential of X(H₂O)₁₂, less that of (H₂O)₁₂ at a twelfth of the liquid's concentration. One minimum so stands for the liquid's many arrangements. Bound waters may come off as it relaxes, which leaves more than 12 outer ones, and those further ones are subtracted at water's own chemical potential. The solute's conformation isn't searched again among the waters, so it may keep an inner hydrogen bond that they would really open. A free ligand, or an ion with only water's ligands, usually has the mean of two or three independent searches. Any CCSD(T) value with outer waters is ωB97M-V's, plus what CCSD(T) changes in the reaction without them, in which each proton is for this counted as H₃O⁺ less H₂O. There is none if a species has another form among the waters.", "free_energies": "All methods share the terms for nuclear motion: a rigid rotor with B3LYP-D4's unscaled harmonic vibrations, from differences of its forces, with Grimme's free-rotor entropy for modes under about 100 cm⁻¹. Small imaginary wavenumbers, which waters' nearly free turns often give, count as real. The terms include the spin's multiplicity and the symmetry number, which for a complex and its clusters is that of its donors on the nearest ideal polyhedron, halved if it's chiral and its ligand isn't. A linear complex has the whole molecule's, if that is larger. Other forms, conformers and orbital degeneracy aren't counted. Solutes are at 1 mol/L, and water is the pure liquid.", "energies": "Final energies are single points by PySCF, in the def2-TZVPD basis with density fitting, in SMD's continuum of water at 25 °C, with SMD18's radii for Br and I and at least 2 Å for each metal. Elements past Kr have def2's scalar-relativistic core potentials, and there is no other relativity, no spin–orbit coupling and no counterpoise correction. The second continuum is C-PCM, with 1.2 times the van der Waals radii (1.32 Å for H, and at least 2.4 Å for metals) and no surface tensions. The values in a vacuum are on the same structures. There most ions with two or more negative charges don't bind their last electrons, which only the basis holds in. CCSD(T) is a composite estimate of its basis limit in a vacuum, with ωB97M-V's solvation energy added: Hartree–Fock in quadruple zeta, MP2's correlation extrapolated from triple and quadruple zeta (both by PySCF), and Psi4's DLPNO-CCSD(T) less its local MP2 in triple zeta, with its normal cut-offs, but for a tight one on pairs and looser ones on triples. The bases are jun-cc-pV(n+d)Z for H, B to F and Al to Cl, cc-pwCVnZ for the d block, and aug-cc-pwCVnZ less its highest diffuse shell for the heavier p block, with core potentials from Cu on. The d block's outer cores and the heavier p block's d shells are correlated, and other cores are frozen. On 14 small reactions of ours, the local approximation was 0.014 eV (0.6% of their mean size) from canonical CCSD(T) on average, and at most 0.04 eV (3%), and bound every complex a little too weakly.", "water": "With outer waters, a water molecule's chemical potential is the step from (H₂O)₁₂ to (H₂O)₁₃, by the means of about 16 searches of each. Without them, it's that of one molecule in the continuum, at 55.34 mol/L.", "protons": "With outer waters, the proton's chemical potential is calculated, as the step from (H₂O)₁₂ to H⁺(H₂O)₁₂. Without them it isn't calculated: its hydration free energy is −1112.5 kJ/mol, which Tissandier and colleagues derived from measurements (as given by Kelly, Cramer and Truhlar, J. Phys. Chem. B 111, 408).", "properties": "Charges, spins and Wiberg's bond orders are of ωB97M-V's orbitals in SMD, in intrinsic atomic orbitals that are built on the free atoms' Hartree–Fock orbitals. The frontier levels are that calculation's too, where the lowest empty one is often a diffuse state, and the dipole is about the centre of mass.", "tests": "Of 464 species that were searched again with twice the starts, 13 came out over 14 kJ/mol lower with outer waters, which is 2.5 powers of ten in a constant, and 13 as much higher. The largest fall was 25 kJ/mol. Of 925 searches of outer waters on ions that had several, 1 ended over 25 kJ/mol above their middle one, or the lower of two. Such a stray is left out, but wouldn't be noticed in a complex with a ligand, which nearly always has only one. In 189 reactions with no outer waters, ωB97M-V/def2-QZVPPD was 2.9 kJ/mol from the main method on average (4.2% of their free energies' mean size). In 189 reactions with no outer waters, ωB97M-V by Psi4 was 0.9 kJ/mol from the main method on average (1.3% of their free energies' mean size).", "runs": "The runs below include those on rival forms, whose warnings needn't apply to the forms that are used."}, "no_value_with_outer_waters": "No cluster of [GeCl(OH)₄]⁻ lasted in DFT: in 5 attempts, a ligand came off the centre.", "results": [{"model": "with no outer waters", "equation": "[Ge(OH)₅]⁻ + Cl⁻ + H⁺ ⇌ [GeCl(OH)₄]⁻ + H₂O", "known_error": "We found too few measured constants of this sort to check it. As a rough guide, this is the check of our binding constants. Against 553 binding constants that were measured, or follow from measured constants, ωB97M-V's values with no outer waters were 9.3 powers of ten off on average (185% of their mean size), with a mean error of +9.3.", "log₁₀ K of exchange": {"ωB97M-V": 10.2, "PBE0-D3(BJ)": 13.7, "r²SCAN-D4": 12.0, "LC-ωPBE-D3(BJ)": 13.2, "CCSD(T)": 13.7}, "agreement": "The 5 methods agree in sign, and span 3.5, or 34% of ωB97M-V's value. They share the structures and the model of the water, whose errors aren't in that spread.", "in_another_continuum": {"ωB97M-V in C-PCM": 9.1}}], "free_energy's_parts_kJ_per_mol": {"ωB97M-V energy in a vacuum": -1499.0, "ωB97M-V SMD solvation": 290.2, "the protons' cited hydration": 1112.5, "B3LYP-D4 nuclear motion, with spin and symmetry": 37.8, "total with no outer waters": -58.5}, "species": [{"species": "[Ge(OH)₅]⁻", "spin": "singlet", "coordination_number": 5, "shape": "trigonal bipyramidal", "bonds_to_the_centre": [{"donor": "OH", "B3LYP-D4_lengths_Å": [1.829, 1.829, 1.833, 1.875, 1.911], "ωB97M-V_bond_orders": [0.68, 0.67, 0.67, 0.6, 0.57]}], "ωB97M-V_charges_e": {"Ge": 1.7, "OH, on average": -0.54}, "most_positive_proton": {"on": "O", "ωB97M-V_charge_e": 0.395, "B3LYP-D4_bond_length_Å": 0.97}, "ωB97M-V_levels_eV": {"highest filled": -10.426, "lowest empty": 0.683}, "ωB97M-V_dipole_D": 5.75, "ωB97M-V_SMD_solvation_energy_kJ_per_mol": -310.9, "CCSD_T1_diagnostic": 0.0137, "B3LYP-D4_zero_point_energy_kJ_per_mol": 178.2, "B3LYP-D4_symmetric_stretch_of_the_bonds_to_the_centre_cm⁻¹": 607, "symmetry_number": 6, "searched": {"relaxations by the learned potential": 264, "constitutions ranked by DFT": 7, "forms that DFT began to relax": 7}, "other_forms": [{"form": "[GeO(OH)₃]⁻", "spin": "singlet", "shape": "tetrahedral", "donors": {"OH": 3, "O": 1}, "free_energy_above_it_with_no_outer_waters_kJ_per_mol": {"ωB97M-V": 12.7, "PBE0-D3(BJ)": 8.2, "r²SCAN-D4": 15.8, "LC-ωPBE-D3(BJ)": 8.3}}], "its_clusters_with_outer_waters": [{"hydrogen_bonds_given_to_the_outer_waters": 5, "hydrogen_bonds_taken_from_them": 7, "ωB97M-V_charge_on_them_e": -0.33, "B3LYP-D4_bonds_to_the_centre_Å": {"OH": [1.814, 1.826, 1.83, 1.887, 1.918]}, "ωB97M-V_chemical_potential_less_that_with_no_outer_waters_kJ_per_mol": -2.9}, {"hydrogen_bonds_given_to_the_outer_waters": 3, "hydrogen_bonds_taken_from_them": 6, "ωB97M-V_charge_on_them_e": -0.33, "B3LYP-D4_bonds_to_the_centre_Å": {"OH": [1.812, 1.829, 1.837, 1.879, 1.902]}, "ωB97M-V_chemical_potential_less_that_with_no_outer_waters_kJ_per_mol": -7.5}, {"hydrogen_bonds_given_to_the_outer_waters": 5, "hydrogen_bonds_taken_from_them": 6, "ωB97M-V_charge_on_them_e": -0.28, "B3LYP-D4_bonds_to_the_centre_Å": {"OH": [1.824, 1.827, 1.827, 1.871, 1.932]}, "ωB97M-V_chemical_potential_less_that_with_no_outer_waters_kJ_per_mol": 8.0}]}, {"species": "Cl⁻", "spin": "singlet", "ωB97M-V_most_negative_donor's_charge_e": -1.0, "ωB97M-V_levels_eV": {"highest filled": -8.9, "lowest empty": 2.17}, "ωB97M-V_dipole_D": 0.0, "ωB97M-V_SMD_solvation_energy_kJ_per_mol": -269.7, "CCSD_T1_diagnostic": 0.0066, "B3LYP-D4_zero_point_energy_kJ_per_mol": 0.0, "symmetry_number": 1, "its_clusters_with_outer_waters": [{"hydrogen_bonds_given_to_the_outer_waters": 0, "hydrogen_bonds_taken_from_them": 4, "ωB97M-V_charge_on_them_e": -0.25, "ωB97M-V_chemical_potential_less_that_with_no_outer_waters_kJ_per_mol": -32.2}, {"hydrogen_bonds_given_to_the_outer_waters": 0, "hydrogen_bonds_taken_from_them": 4, "ωB97M-V_charge_on_them_e": -0.27, "ωB97M-V_chemical_potential_less_that_with_no_outer_waters_kJ_per_mol": -30.5}, {"hydrogen_bonds_given_to_the_outer_waters": 0, "hydrogen_bonds_taken_from_them": 4, "ωB97M-V_charge_on_them_e": -0.26, "ωB97M-V_chemical_potential_less_that_with_no_outer_waters_kJ_per_mol": -31.9}]}, {"species": "[GeCl(OH)₄]⁻", "spin": "singlet", "coordination_number": 5, "shape": "trigonal bipyramidal", "opposite_each_other": ["Cl and OH"], "bonds_to_the_centre": [{"donor": "Cl", "B3LYP-D4_lengths_Å": [2.622], "ωB97M-V_bond_orders": [0.37]}, {"donor": "OH", "B3LYP-D4_lengths_Å": [1.796, 1.8, 1.804, 1.827], "ωB97M-V_bond_orders": [0.74, 0.73, 0.72, 0.67]}], "ωB97M-V_charges_e": {"Ge": 1.66, "Cl": -0.68, "OH, on average": -0.49}, "most_positive_proton": {"on": "O", "ωB97M-V_charge_e": 0.404, "B3LYP-D4_bond_length_Å": 0.972}, "ωB97M-V_levels_eV": {"highest filled": -9.873, "lowest empty": 0.592}, "ωB97M-V_dipole_D": 3.8, "ωB97M-V_SMD_solvation_energy_kJ_per_mol": -259.6, "CCSD_T1_diagnostic": 0.0128, "B3LYP-D4_zero_point_energy_kJ_per_mol": 145.3, "symmetry_number": 3, "searched": {"relaxations by the learned potential": 264, "constitutions ranked by DFT": 6, "forms that DFT began to relax": 5}, "B3LYP-D4_harmonic_wavenumbers_cm⁻¹": "41 119 136 194 222 231 271 281 292 313 387 399 598 632 660 674 894 940 963 981 3744 3749 3760 3805", "B3LYP-D4_atoms_Å": "Ge 0.000 0.000 0.000; Cl 1.489 -0.233 2.145; O -1.185 0.717 1.143; O 0.247 -1.779 -0.120; O 1.339 1.047 -0.605; O -1.163 0.139 -1.402; H -0.781 0.742 2.027; H 0.850 -2.057 0.591; H 1.075 1.404 -1.470; H -0.843 -0.348 -2.177"}], "run_times": ["a search by a learned potential (OrbMol-v2, with a cheap continuum), with single points by B3LYP-D4 in C-PCM water in PySCF, 3 runs (3 to 11 atoms): 18 to 87 s each on 8 vCPUs (AMD EPYC, Intel Xeon).", "relaxation of the likeliest forms by B3LYP-D4 in C-PCM water, in PySCF, 3 runs (3 to 11 atoms): 17 to 216 s each on 4 vCPUs (AMD EPYC).", "a search by a learned potential (OrbMol-v2, with a cheap continuum), with single points and forces by B3LYP-D4 in C-PCM water in PySCF, 2 runs (13 to 14 atoms): 85 to 96 s each on 8 vCPUs (AMD EPYC, Intel Xeon).", "relaxation of the likeliest forms by B3LYP-D4 in C-PCM water, in PySCF (14 atoms): 85 s on 8 vCPUs (Intel Xeon).", "vibrations by B3LYP-D4 in C-PCM water, in PySCF, 4 runs (3 to 11 atoms): 5 to 200 s each on 4 vCPUs (AMD EPYC).", "def2-TZVPD single points in PySCF, in four functionals in SMD water, and in ωB97M-V also in C-PCM and a vacuum, 8 runs (1 to 11 atoms): 9 to 176 s each on 4 vCPUs (AMD EPYC, Intel Xeon).", "a search for forms with more bound waters by a learned potential (OrbMol-v2, with a cheap continuum), with single points by B3LYP-D4 in C-PCM water in PySCF, 2 runs (13 to 14 atoms): 21 to 29 s each on 8 vCPUs (AMD EPYC, Intel Xeon).", "a search of outer waters by a learned potential (OrbMol-v2, with a cheap continuum), 7 runs (37 to 47 atoms): 419 to 770 s each on 32 vCPUs (AMD EPYC).", "relaxation with outer waters by B3LYP-D4 in C-PCM water, in PySCF, 7 runs (37 to 47 atoms): 310 to 744 s each on 16 vCPUs (AMD EPYC, Intel Xeon).", "vibrations with outer waters by B3LYP-D4 in C-PCM water, in PySCF, 9 runs (37 to 47 atoms): 642 to 1,317 s each on 32 vCPUs (AMD EPYC, Intel Xeon).", "def2-TZVPD single points in PySCF, in three functionals in SMD water, 3 runs (47 atoms): 666 to 766 s each on 16 vCPUs (AMD EPYC).", "single point by B3LYP-D4 in C-PCM water, in PySCF (1 atoms): 11 s on 4 vCPUs (AMD EPYC).", "def2-TZVPD single points in PySCF, in three functionals in SMD water, 3 runs (37 atoms): 535 to 639 s each on 8 vCPUs (AMD EPYC, Intel Xeon)."]}